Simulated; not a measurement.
{"subject": "A step of wet etching: the Si–P bond of SiH₂(OH)–PH₂, attacked in water by HF₂⁻ with NH₄⁺, with 3 further water molecules", "context": "The cluster is a free molecule that stands for one site of phosphorus-doped silicon, with no lattice to hold it. The etchant is met in buffered HF. Clusters and etchants are crossed systematically, so this needn't be a workable etch, and one step's rate isn't a film's etch rate.", "cluster_smiles": "O[SiH2:1][PH2:2]", "etchant_smiles": "[F-:3].F.[NH4+]", "numbered_atoms": "1 is the centre, 2 leaves it, and 3 or an atom like it attacks. Protons on N, O, S and halogens are free to move, so the names are of the starting forms.", "total_charge": 0, "method": {"search": "A learned potential (OrbMol-v2), with a correction for the solvent that we fitted to DFT, searched at random for the complexes, intermediates and saddles, with protons passing directly or by way of the other molecules. It kept only paths on which the named etchant breaks the named bond, though a water may bind the centre too, and which leave the cluster's other bonds whole. So an attack by another of the molecules, on another bond or on a capping group may be faster. Most of that search ran on a quicker network that we taught to copy the potential, which then refined the lowest. All structures are closed shells, so no path by way of radicals, or of the solid's own electrons and holes, was searched.", "structures_and_vibrations": "B3LYP-D4 in PySCF, in a C-PCM continuum of water with SMD's radii (but at least 2 Å for metals), then converged the lowest candidates, followed each saddle downhill to both its ends by relaxations in short steps, and gave the vibrations, by differences of its forces. Its basis is def2-SVP on H to F, and def2-TZVP on heavier atoms without the main groups' f functions, with diffuse functions on N, chalcogens and halogens. Every structure, vibration and energy here is from DFT or beyond. ", "energies": "Final energies are single points by PySCF, in the def2-TZVPD basis with density fitting, in SMD's continuum of water at 25 °C, with SMD18's radii for Br and I and at least 2 Å for each metal. Elements past Kr have def2's scalar-relativistic core potentials, and there is no other relativity, no spin–orbit coupling and no counterpoise correction. The second continuum is C-PCM, with 1.2 times the van der Waals radii (1.32 Å for H, and at least 2.4 Å for metals) and no surface tensions. The values in a vacuum are on the same structures. There most ions with two or more negative charges don't bind their last electrons, which only the basis holds in. CCSD(T) is a composite estimate of its basis limit in a vacuum, with ωB97M-V's solvation energy added: Hartree–Fock in quadruple zeta, MP2's correlation extrapolated from triple and quadruple zeta (both by PySCF), and Psi4's DLPNO-CCSD(T) less its local MP2 in triple zeta, with its normal cut-offs, but for a tight one on pairs and looser ones on triples. The bases are jun-cc-pV(n+d)Z for H, B to F and Al to Cl, cc-pwCVnZ for the d block, and aug-cc-pwCVnZ less its highest diffuse shell for the heavier p block, with core potentials from Cu on. The d block's outer cores and the heavier p block's d shells are correlated, and other cores are frozen. On 14 small reactions of ours, the local approximation was 0.014 eV (0.6% of their mean size) from canonical CCSD(T) on average, and at most 0.04 eV (3%), and bound every complex a little too weakly.", "charges_and_bond_orders": "Charges, Wiberg's bond orders (both in intrinsic atomic orbitals) and frontier levels are ωB97M-V's in SMD. Atoms are numbered by their lines in that point's own structure, and angles are in degrees.", "free_energies": "A free energy adds to each method's energy the zero-point and thermal terms of a rigid rotor and harmonic oscillator, with Grimme's free-rotor entropy for soft modes, at 1 mol/L. Each state is the lowest arrangement that was found for it, with no symmetry number or entropy of conformers, so values are for one bond. Changes of conformer and of hydrogen bonds, the moves of protons away from an intermediate's centre or within the reactants' and products' complexes, and a metal's uptake of water are all taken to be fast.", "barriers_and_rates": "The barrier is the largest rise in free energy along the path, from the separate reactants, their complex, or any intermediate that is reached before that rise's top. B3LYP-D4, with estimated thermal terms, judges which minima off the path are so reached. But where such a minimum seemed deep enough to raise the barrier, and its way in lay within about 30 kJ/mol of that top, ωB97M-V at 25 °C settles it for all methods. Every method's barrier is along the path that is lowest by ωB97M-V, which needn't be its own lowest. Rates are Eyring's, with no tunnelling or recrossing. The continuum is that of pure water at 25 °C at every temperature, which is a rough stand-in for a hot or concentrated bath, and its own entropy is counted in the energy. Bringing molecules together costs a gas's entropy here, so a barrier from the separate reactants probably grows too fast with temperature, by roughly 15 kJ/mol in 100 K, and these rates give no reliable activation energy."}, "known_errors": "These calculations missed their check against measurements, in every method. On 31 measured rates of molecules in water, ωB97M-V's barriers are 13 kJ/mol (17%) off on average, which is over a hundredfold in rate. It orders 49 of 53 clearly different pairs of molecules' rates rightly, but its differences are about as far off as the measured ones are large. Against 19 etch rates of Si, Ge and their compounds, each taken as one site's barrier, it's 27 kJ/mol (30%) off, and orders only 16 of 21 clear pairs rightly, so it doesn't predict selectivities. Its 22 activation energies are 30 kJ/mol (51%) too low on average. No molecule tested an oxidation, fluoride's attack on Si, or any bond of Si or Ge but Si–O, and nothing tested HfO₂, ZrO₂, a low-k film or any III–V compound but AlN. In our own tests, three new searches in place of the one, with an earlier and less thorough way of following them up, moved 102 barriers by 4 kJ/mol (6%) on average, 13 of them by over 10, and by at most 26. Converging and vibrating the structures again in a triple-zeta basis on every atom moved 21 smaller cases' barriers by 1.2 kJ/mol (1.4%) on average, and by at most 4. The forces leave out the grid's response. Adding it, on a finer grid, moved 34 structures' free energies by 0.3 kJ/mol on average (0.4% of a typical barrier), and by at most 3.", "separate_reactants": {"about": "The zero of every level is the cluster alone at 1 mol/L, and the etchant together with its waters at 1 mol/L, each in the continuum. That leaves out the coming together of HF₂⁻ and NH₄⁺ from a dilute bath, whose free energy is +11 kJ/mol by ωB97M-V at 1 mol/L, from three waters round each.", "cluster": {"centre": "Si2", "centre's_charge": 1.01, "centre's_neighbours": [{"atoms": "Si2–P3", "group": "PH₂, which leaves", "length_ang": 2.26, "bond_order": 0.98, "charge": -0.17}, {"atoms": "Si2–O1", "group": "OH", "length_ang": 1.663, "bond_order": 0.74, "charge": -0.91, "hydrogen_bonds_accepted": 0, "angle_from_the_leaving_atom": 115}, {"atoms": "Si2–H5", "group": "H", "length_ang": 1.486, "bond_order": 0.89, "charge": -0.18, "angle_from_the_leaving_atom": 107}, {"atoms": "Si2–H6", "group": "H", "length_ang": 1.48, "bond_order": 0.92, "charge": -0.16, "angle_from_the_leaving_atom": 109}], "highest_filled_eV": -9.436, "lowest_empty_eV": 1.012}, "etchant_with_its_waters": {"molecules": "HF₂⁻ + NH₄⁺ + 3 H₂O", "highest_filled_eV": -11.541}}, "mechanism": "associative: the centre takes a new group, and the bond breaks afterwards", "lowest_path_found": [{"point": "the reactants' complex", "molecules": "SiH₅PO + HF₂⁻ + NH₄⁺ + 3 H₂O", "free_energy_at_25_C_kJ_per_mol": {"ωB97M-V": 25.1, "PBE0-D3(BJ)": 16.6, "r²SCAN-D4": 19.3, "LC-ωPBE-D3(BJ)": 22.4, "CCSD(T)": 25.7, "ωB97M-V in C-PCM": 22.1}, "energy_without_thermal_terms_by_ωB97M-V_kJ_per_mol": -29.1, "centre": "Si2", "centre's_charge": 1.01, "centre's_neighbours": [{"atoms": "Si2–P3", "group": "PH₂, which leaves", "length_ang": 2.268, "bond_order": 0.95, "charge": -0.17}, {"atoms": "Si2–O1", "group": "OH", "length_ang": 1.655, "bond_order": 0.76, "charge": -0.92, "hydrogen_bonds_accepted": 1, "angle_from_the_leaving_atom": 110}, {"atoms": "Si2–H11", "group": "H", "length_ang": 1.483, "bond_order": 0.92, "charge": -0.17, "angle_from_the_leaving_atom": 108}, {"atoms": "Si2–H12", "group": "H", "length_ang": 1.485, "bond_order": 0.89, "charge": -0.18, "angle_from_the_leaving_atom": 112}]}, {"point": "saddle 1", "what": "Between the two ends of its descents, Si2–F4 forms, H15 moves from O7 to F5 and H20 moves from F4 to O7.", "unstable_mode_per_cm": "139i", "that_mode_mostly_changes": ["F4–H20", "Si2–F4", "O7–H20", "F5–H15"], "free_energy_at_25_C_kJ_per_mol": {"ωB97M-V": 58.6, "PBE0-D3(BJ)": 53.6, "r²SCAN-D4": 52.7, "LC-ωPBE-D3(BJ)": 54.6, "CCSD(T)": 65.8, "ωB97M-V in C-PCM": 59.3}, "energy_without_thermal_terms_by_ωB97M-V_kJ_per_mol": 4.4, "centre": "Si2", "centre's_charge": 1.0, "centre's_neighbours": [{"atoms": "Si2–P3", "group": "PH₂, which leaves", "length_ang": 2.269, "bond_order": 0.94, "charge": -0.16}, {"atoms": "Si2–O1", "group": "OH", "length_ang": 1.699, "bond_order": 0.67, "charge": -0.89, "hydrogen_bonds_accepted": 1, "angle_from_the_leaving_atom": 105}, {"atoms": "Si2–F4", "group": "F", "length_ang": 2.492, "bond_order": 0.12, "charge": -0.65, "hydrogen_bonds_accepted": 1, "angle_from_the_leaving_atom": 77}, {"atoms": "Si2–H11", "group": "H", "length_ang": 1.479, "bond_order": 0.9, "charge": -0.17, "angle_from_the_leaving_atom": 115}, {"atoms": "Si2–H12", "group": "H", "length_ang": 1.47, "bond_order": 0.91, "charge": -0.17, "angle_from_the_leaving_atom": 114}], "other_changing_bonds": [{"atoms": "F4–H20", "length_ang": 1.196, "bond_order": 0.36}, {"atoms": "F5–H15", "length_ang": 1.374, "bond_order": 0.24}, {"atoms": "O7–H15", "length_ang": 1.056, "bond_order": 0.6}, {"atoms": "O7–H20", "length_ang": 1.157, "bond_order": 0.47}]}, {"point": "intermediate 1", "what": "an adduct", "molecules": "SiH₅POF⁻ + HF + NH₄⁺ + 3 H₂O", "free_energy_at_25_C_kJ_per_mol": {"ωB97M-V": 39.7, "PBE0-D3(BJ)": 37.6, "r²SCAN-D4": 37.1, "LC-ωPBE-D3(BJ)": 39.1, "CCSD(T)": 44.3, "ωB97M-V in C-PCM": 39.2}, "energy_without_thermal_terms_by_ωB97M-V_kJ_per_mol": -23.0, "centre": "Si2", "centre's_charge": 1.06, "centre's_neighbours": [{"atoms": "Si2–P3", "group": "PH₂, which leaves", "length_ang": 2.292, "bond_order": 0.89, "charge": -0.21}, {"atoms": "Si2–O1", "group": "OH", "length_ang": 1.786, "bond_order": 0.54, "charge": -0.91, "hydrogen_bonds_accepted": 1, "angle_from_the_leaving_atom": 95}, {"atoms": "Si2–F4", "group": "F", "length_ang": 1.858, "bond_order": 0.36, "charge": -0.66, "hydrogen_bonds_accepted": 1, "angle_from_the_leaving_atom": 86}, {"atoms": "Si2–H11", "group": "H", "length_ang": 1.487, "bond_order": 0.88, "charge": -0.21, "angle_from_the_leaving_atom": 120}, {"atoms": "Si2–H12", "group": "H", "length_ang": 1.483, "bond_order": 0.88, "charge": -0.21, "angle_from_the_leaving_atom": 118}]}, {"point": "saddle 2", "what": "Between the two ends of its descents, Si2–P3 breaks, H22 moves from F5 to O8 and H23 moves from O8 to P3.", "unstable_mode_per_cm": "947i", "that_mode_mostly_changes": ["O8–H23", "P3–H23"], "free_energy_at_25_C_kJ_per_mol": {"ωB97M-V": 57.9, "PBE0-D3(BJ)": 47.7, "r²SCAN-D4": 40.3, "LC-ωPBE-D3(BJ)": 55.2, "CCSD(T)": 63.5, "ωB97M-V in C-PCM": 61.9}, "energy_without_thermal_terms_by_ωB97M-V_kJ_per_mol": 0.5, "centre": "Si2", "centre's_charge": 1.24, "centre's_neighbours": [{"atoms": "Si2–P3", "group": "PH₂, which leaves", "length_ang": 2.559, "bond_order": 0.54, "charge": -0.21}, {"atoms": "Si2–O1", "group": "OH", "length_ang": 1.674, "bond_order": 0.71, "charge": -0.92, "hydrogen_bonds_accepted": 1, "angle_from_the_leaving_atom": 91}, {"atoms": "Si2–F4", "group": "F", "length_ang": 1.711, "bond_order": 0.46, "charge": -0.67, "hydrogen_bonds_accepted": 0, "angle_from_the_leaving_atom": 174}, {"atoms": "Si2–H11", "group": "H", "length_ang": 1.482, "bond_order": 0.86, "charge": -0.22, "angle_from_the_leaving_atom": 89}, {"atoms": "Si2–H12", "group": "H", "length_ang": 1.488, "bond_order": 0.84, "charge": -0.23, "angle_from_the_leaving_atom": 81}], "other_changing_bonds": [{"atoms": "P3–H23", "length_ang": 1.788, "bond_order": 0.47}, {"atoms": "F5–H22", "length_ang": 1.436, "bond_order": 0.2}, {"atoms": "O8–H22", "length_ang": 1.037, "bond_order": 0.64}, {"atoms": "O8–H23", "length_ang": 1.182, "bond_order": 0.45}]}, {"point": "the products' complex", "molecules": "SiH₃OF₂⁻ + H₃P + NH₄⁺ + 3 H₂O", "free_energy_at_25_C_kJ_per_mol": {"ωB97M-V": -79.4, "PBE0-D3(BJ)": -58.7, "r²SCAN-D4": -70.2, "LC-ωPBE-D3(BJ)": -67.4, "CCSD(T)": -78.2, "ωB97M-V in C-PCM": -80.6}, "energy_without_thermal_terms_by_ωB97M-V_kJ_per_mol": -134.0, "centre": "Si2", "centre's_charge": 1.43, "centre's_neighbours": [{"atoms": "Si2–P3", "group": "PH₃, which leaves", "length_ang": 4.09, "bond_order": 0, "charge": 0.04}, {"atoms": "Si2–O1", "group": "OH", "length_ang": 1.691, "bond_order": 0.68, "charge": -0.89, "hydrogen_bonds_accepted": 1}, {"atoms": "Si2–F4", "group": "F", "length_ang": 1.731, "bond_order": 0.47, "charge": -0.67, "hydrogen_bonds_accepted": 0}, {"atoms": "Si2–F5", "group": "F", "length_ang": 1.81, "bond_order": 0.39, "charge": -0.62, "hydrogen_bonds_accepted": 2}, {"atoms": "Si2–H11", "group": "H", "length_ang": 1.482, "bond_order": 0.85, "charge": -0.24}, {"atoms": "Si2–H12", "group": "H", "length_ang": 1.482, "bond_order": 0.85, "charge": -0.24}]}], "barrier": {"at_25_C_kJ_per_mol": {"ωB97M-V": 58.6, "PBE0-D3(BJ)": 53.6, "r²SCAN-D4": 52.7, "LC-ωPBE-D3(BJ)": 55.2, "CCSD(T)": 65.8, "ωB97M-V in C-PCM": 61.9}, "range_over_the_methods_kJ_per_mol": 13.1, "that_range_as_percent_of_ωB97M-V's_barrier": 22, "by_ωB97M-V_it_runs": "from the separate reactants to saddle 1", "its_parts_by_ωB97M-V_kJ_per_mol": {"energy_in_a_vacuum": 17.2, "the_continuum": -12.8, "zero_point_energy": 3.6, "thermal_enthalpy": -1.5, "minus_T_times_entropy": 52.1}, "the_same_rise_by_the_structures'_B3LYP-D4_kJ_per_mol": 53.2}, "rates": [{"celsius": 25, "barrier_by_ωB97M-V_kJ_per_mol": 58.6, "log10_of_the_rate_per_second_with_1_mol_per_L_of_etchant_with_its_parts_together": {"ωB97M-V": 2.5, "PBE0-D3(BJ)": 3.4, "r²SCAN-D4": 3.6, "LC-ωPBE-D3(BJ)": 3.1, "CCSD(T)": 1.3, "ωB97M-V in C-PCM": 1.9}}, {"celsius": 80, "barrier_by_ωB97M-V_kJ_per_mol": 68.5, "log10_of_the_rate_per_second_with_1_mol_per_L_of_etchant_with_its_parts_together": {"ωB97M-V": 2.7, "PBE0-D3(BJ)": 3.5, "r²SCAN-D4": 3.6, "LC-ωPBE-D3(BJ)": 3.2, "CCSD(T)": 1.7, "ωB97M-V in C-PCM": 2.2}}], "net_reaction": {"about": "That bond's reaction with the neutral reagent, between separate molecules in the continuum with no explicit water, each at 1 mol/L but for water, which is pure. Against eight measured equilibria, ωB97M-V's net reactions are 28 kJ/mol (109%) too favourable for the four in which HF replaces a borate's OH, and 6 (47%) off on average for the rest. Against the NBS tables (Wagman et al., J. Phys. Chem. Ref. Data 11, Suppl. 2, 1982), ωB97M-V in SMD hydrates a lone HF 14 kJ/mol (43%) too weakly, and a water 4 kJ/mol (16%) too strongly, which by itself makes the side with HF too high.", "smiles": "F + O[SiH2]P >> O[SiH2]F + P", "free_energy_at_25_C_kJ_per_mol": {"ωB97M-V": -122.3, "PBE0-D3(BJ)": -104.7, "r²SCAN-D4": -118.5, "LC-ωPBE-D3(BJ)": -111.8, "CCSD(T)": -119.6, "ωB97M-V in C-PCM": -125.1}, "energy_without_thermal_terms_by_ωB97M-V_kJ_per_mol": -116.3}, "other_saddles_or_held_points": {"about": "These are the structures' own B3LYP-D4 energies, with no thermal terms, above the reactants' complex. None is on the paths above.", "list": [{"between": ["the products' complex", "an adduct"], "is_a_saddle": true, "energy_kJ_per_mol": 35.8, "changing_bonds_ang": ["Si–P 2.50"]}, {"between": ["intermediate 1", "an adduct"], "is_a_saddle": true, "energy_kJ_per_mol": 54.1, "changing_bonds_ang": ["P–H 1.63", "F–H 1.24"]}, {"between": ["an intermediate with the bond whole", "an adduct"], "is_a_saddle": true, "energy_kJ_per_mol": 56.7, "changing_bonds_ang": ["Si–F 2.33"]}, {"between": ["the reactants' complex", "an intermediate with the bond whole"], "is_a_saddle": true, "energy_kJ_per_mol": 60.2, "changing_bonds_ang": ["P–H 1.59", "F–H 1.29"]}, {"between": ["the products' complex", "an intermediate with the bond whole"], "is_a_saddle": true, "energy_kJ_per_mol": 61.8, "changing_bonds_ang": ["Si–P 2.32", "Si–F 2.25"]}]}, "starts_in_the_search": 8749, "series": ["SiH₂(OH) bound to a dopant, in which what changes is the group that leaves", "SiH₂(OH)–PH₂ with each etchant"], "structures_ang": {"the separate cluster": ["O -0.618 0.122 1.534", "Si -0.725 0.323 -0.113", "P 1.170 -0.097 -1.269", "H -0.340 -0.743 1.875", "H -1.784 -0.552 -0.681", "H -1.094 1.745 -0.291", "H 2.025 0.583 -0.359", "H 1.367 -1.383 -0.695"], "the reactants' complex": ["O -1.336 -0.974 -0.749", "Si -0.338 -2.188 -1.267", "P 1.589 -1.301 -2.068", "F -1.338 2.655 1.778", "F 0.081 2.784 -0.034", "N -1.247 -0.148 1.970", "O -1.065 1.357 -1.940", "O 2.173 1.145 0.325", "O 1.515 -0.490 2.415", "H -1.293 -0.088 -1.223", "H -0.009 -3.021 -0.085", "H -1.028 -3.030 -2.278", "H 2.177 -2.558 -2.376", "H 1.108 -1.047 -3.380", "H 1.813 -1.381 2.176", "H -0.253 -0.343 2.235", "H -1.888 -0.621 2.613", "H -0.683 2.736 0.945", "H -1.395 -0.490 0.997", "H -1.895 1.792 -2.190", "H -0.653 1.944 -1.257", "H 1.412 1.758 0.179", "H 2.157 0.543 -0.442", "H -1.405 0.877 1.996", "H 1.803 0.089 1.662"], "saddle 1": ["O -2.600 1.162 0.336", "Si -1.019 1.647 0.724", "P -0.050 2.154 -1.265", "F 1.353 2.062 1.364", "F 1.280 -1.796 2.100", "N 0.087 -2.312 -0.207", "O 2.497 0.028 1.054", "O 1.949 -0.508 -1.574", "O -2.648 -1.480 -0.448", "H -3.163 1.781 -0.154", "H -1.139 2.783 1.663", "H -0.541 0.397 1.331", "H -1.235 2.576 -1.925", "H 0.406 3.452 -0.933", "H 1.980 -0.752 1.544", "H 0.135 -3.304 -0.457", "H 0.487 -2.165 0.764", "H -0.906 -1.996 -0.259", "H 0.666 -1.767 -0.869", "H 1.938 1.028 1.218", "H 2.426 -0.176 0.088", "H 2.607 -0.614 -2.279", "H 1.443 0.302 -1.800", "H -3.230 -1.966 0.156", "H -2.725 -0.536 -0.172"], "intermediate 1": ["O -2.377 1.354 0.747", "Si -0.655 1.746 1.011", "P -0.145 1.948 -1.215", "F 1.159 2.013 1.308", "F 1.464 -1.921 2.142", "N -0.142 -2.331 -0.198", "O 2.583 -0.168 0.953", "O 1.773 -0.723 -1.619", "O -2.629 -1.045 -0.411", "H -2.894 2.049 0.314", "H -0.903 2.966 1.825", "H -0.471 0.422 1.653", "H -1.369 2.451 -1.722", "H 0.536 3.191 -1.180", "H 1.961 -1.149 1.648", "H 0.532 -1.868 -0.839", "H -1.071 -1.841 -0.251", "H 0.247 -2.279 0.759", "H -0.256 -3.313 -0.466", "H 2.090 0.681 1.112", "H 2.428 -0.371 -0.002", "H 2.318 -0.867 -2.409", "H 1.237 0.082 -1.801", "H -2.831 -0.901 -1.348", "H -2.583 -0.130 -0.012"], "saddle 2": ["O 1.524 -0.495 -1.275", "Si 1.422 -1.947 -0.450", "P -1.134 -1.822 -0.479", "F 3.117 -2.028 -0.238", "F -1.234 2.345 -0.660", "N 1.186 1.830 0.404", "O -0.486 0.754 -2.607", "O -2.085 0.621 0.892", "O -0.021 0.447 2.660", "H 0.735 -0.154 -1.767", "H 1.348 -3.214 -1.215", "H 1.164 -1.932 1.015", "H -1.546 -2.997 0.199", "H -1.763 -2.094 -1.721", "H -1.249 0.230 -2.892", "H 0.296 2.183 -0.031", "H 1.539 1.049 -0.183", "H 0.956 1.460 1.343", "H 1.885 2.575 0.474", "H -0.838 1.373 -1.912", "H -1.421 0.613 1.633", "H -1.776 1.375 0.250", "H -1.827 -0.380 0.320", "H 0.300 -0.470 2.642", "H -0.092 0.677 3.601"], "the products' complex": ["O -0.378 -0.611 -1.273", "Si -1.994 -0.405 -0.819", "P -0.087 -3.165 1.521", "F -2.517 -1.747 -1.778", "F -1.448 0.997 0.188", "N 0.712 0.321 1.805", "O 1.363 1.453 -1.849", "O -0.442 3.324 -0.792", "O 2.958 1.101 0.318", "H -0.242 -1.366 -1.865", "H -2.459 -1.053 0.429", "H -2.835 0.541 -1.590", "H -1.374 -3.555 1.974", "H -0.297 -3.554 0.174", "H 0.560 -4.367 1.911", "H 0.712 0.718 2.750", "H 1.601 0.576 1.307", "H 0.629 -0.707 1.865", "H -0.101 0.680 1.267", "H 0.820 2.229 -1.585", "H 0.753 0.694 -1.693", "H -0.918 2.541 -0.437", "H -1.059 3.728 -1.421", "H 2.454 1.239 -0.529", "H 3.587 0.389 0.126"]}, "run_times": ["search by a learned potential (OrbMol-v2) plus a model of solvation (25 atoms): 664 s on 32 vCPUs (AMD EPYC).", "convergence of saddles, with the descents to their ends, by B3LYP-D4 in C-PCM water, in PySCF, 7 runs (25 atoms): 385 to 1,006 s each on 8 vCPUs (AMD EPYC, Intel Xeon).", "relaxation of the lowest candidates by B3LYP-D4 in C-PCM water, in PySCF, 3 runs (25 atoms): 311 to 463 s each on 8 vCPUs (AMD EPYC).", "vibrations by B3LYP-D4 in C-PCM water, in PySCF, 6 runs (17 to 25 atoms): 161 to 867 s each on 16 vCPUs (AMD EPYC, Intel Xeon).", "def2-TZVPD single points in PySCF, in four functionals in SMD water, and in ωB97M-V also in C-PCM and a vacuum, 14 runs (2 to 25 atoms): 11 to 994 s each on 4 vCPUs (AMD EPYC, Intel Xeon).", "search by a learned potential (OrbMol-v2) plus a model of solvation, 4 runs (2 to 8 atoms): 11 to 99 s each on 4 vCPUs (AMD EPYC).", "relaxation of the lowest candidates by B3LYP-D4 in C-PCM water, in PySCF, 5 runs (2 to 17 atoms): 12 to 150 s each on 4 vCPUs (AMD EPYC, Intel Xeon).", "vibrations by B3LYP-D4 in C-PCM water, in PySCF, 4 runs (2 to 8 atoms): 7 to 70 s each on 4 vCPUs (AMD EPYC, Intel Xeon).", "search by a learned potential (OrbMol-v2) plus a model of solvation (17 atoms): 483 s on 16 vCPUs (AMD EPYC)."]}